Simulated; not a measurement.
{"molecule": "HfCl3(OPh)", "what": "How trichloro(phenoxo)hafnium ionises, takes up an electron and breaks into ions, in the gas", "formula": "C6H5Cl3HfO", "ligands": {"OPh": "phenoxo"}, "about": "Each species is calculated as one molecule in vacuum, in its lowest form found. Molecules are chosen to fill series, and some have never been made.", "series": ["The ions of MCl3(OPh), in the gas", "The ions of HfCl3X, in the gas", "Ions by the loss of Cl from MCl3(OPh), in the gas", "Ions by the loss of Cl from HfCl3X, in the gas", "Ions by the loss of OPh from MCl3(OPh), in the gas", "Ions by the loss of X from HfCl3X, in the gas"], "method": {"program": "PySCF 2.15.1, with density fitting. Our own code converges most of its orbitals, by direct minimisation, moves the atoms, and does some of its sums in a faster order.", "structures": "Relaxed in ωB97X-D3(BJ) and def2-TZVP (def2-SVP on C and H past 12 atoms), with core potentials beyond Kr, and with diffuse s and p functions for an anion. Differences of its forces gave the harmonic vibrations. Hirshfeld's charges and spins rest on spherical, spin-restricted Hartree–Fock atoms in their ground configurations, with fractional fillings.", "search": "A neutral's shapes, conformers and spins were searched with the learned potential OrbMol-v2, and then with DFT. Each ion was relaxed in its likely spins, first in def2-SVP, from the neutral's structure, from forms that the potential proposed and, with up to 8 atoms, from stretched and bent ones. It's the lowest form that any start reached, even if its bonds changed. Other isomers weren't searched for, and may lie lower.", "energies": "Differences of single points on those structures, with all electrons and scalar relativity (X2C), in x2c-TZVPPall with diffuse s, p and d functions (on H, x2c-TZVPall with a diffuse s). Each electronic state is the lowest found in ωB97X-D3(BJ), and the other methods start from it. Open shells are unrestricted, and so is a singlet where that was found to lower it. The main method is ωB97M-V, whose VV10 term is added after convergence, and B2GP-PLYP is a double hybrid. Each species has the spin that is lowest in ωB97M-V, unless all three other functionals put another lower. PBE0, and r²SCAN more so, tend to spread a hole or an extra electron too widely, which makes such ions too stable. An anion counts only if it holds its electron, in ωB97M-V and at its own structure, since the energy of one that doesn't depends on the basis.", "shared_terms": "Every method's value includes the same spin–orbit shift, from two-component X2C with Boettger's screening, in a split-valence basis, with 30% exact and 70% non-collinear Slater exchange, whose spin part is scaled where a transition metal's spin would otherwise change. In tests that scaling itself lowered a state by up to 0.14 eV (2% of an ionisation energy), and which states had it isn't recorded. The shift can also miss much of a degenerate level's lowering, which matters most in small radicals of heavy metals. Adiabatic values and thresholds are for 0 K, with the same unscaled zero-point energies. Vertical ones have none. An affinity is positive where the anion lies below the neutral.", "neutrals_whose_search_was_refined_in_PBE0-D3(BJ)_in_dft": ["HfCl3(OPh)", "HfCl3", "OPh"]}, "checks_against_measurements": ["On 24 measured vertical ionisation energies of transition metals' compounds (d⁰ and d¹⁰ halides and oxides, metallocenes and two carbonyls), ωB97M-V is off by a mean of 0.22 eV (2.3%), which passes the limit of 5% that was set beforehand, as do its trends. It had no case like this one, so this counts as unchecked.", "On 23 measured adiabatic ionisation energies of transition metals' compounds (small oxides, carbonyls, Cp compounds and three monofluorides), ωB97M-V is off by a mean of 0.22 eV (2.9%), which passes the limit of 5% that was set beforehand, as do its trends. It had no case like this one, so this counts as unchecked.", "On 36 measured adiabatic electron affinities of transition metals' compounds (mostly oxides and carbonyls, with only two halides), ωB97M-V is off by a mean of 0.20 eV (9.8%), which passes the limit of 12% that was set beforehand, as do its trends. It had no case like this one, so this counts as unchecked.", "On 14 measured vertical detachment energies (two thirds of them of metal halides' closed-shell anions), ωB97M-V is off by a mean of 0.13 eV (2.7%), but that is too few to judge. It gave no value for 1 more. Its mean signed error is -2.0%, and its largest is 0.22 eV. Its differences between related molecules are 17% off, and 5 of the 5 that are clearly not zero have the right sign. The other methods' mean errors are PBE0-D3(BJ) 11.1% on 14, r²SCAN-D4 15.0% on 14, B2GP-PLYP-D3(BJ) 5.4% on 14, CCSD(T) 1.2% on 14.", "On 16 measured thresholds of dissociative ionisation (of halomethanes, three hydrides and three carbonyls), ωB97M-V is off by a mean of 0.25 eV (2.1%), which passes the limit of 3% that was set beforehand, as do its trends. It had no case like this one, so this counts as unchecked.", "Vertical affinities and the other thresholds have no check of their own."], "check_of_the_search": "120 of these molecules, of up to 25 atoms, were drawn at random and calculated again from other starts, with twice the search. Of 63 main-group ones, 59 kept their ionisation energies and adiabatic affinity within 0.05 eV (about 0.5% of an ionisation energy), and in 1 a value changed by over 0.2 eV or only one search found the ion. Of 57 with a transition metal, 54 kept their ionisation energies and adiabatic affinity within 0.05 eV (about 0.5% of an ionisation energy), and in none a value changed by over 0.2 eV or only one search found the ion.", "check_in_a_second_code": "Psi4 1.11 repeated ωB97M-V's single points for 56 small molecules drawn at random, from its own first guess and with no search for the electronic state. Of 99 adiabatic ionisation energies and affinities, 88 agree within 0.02 eV (about 0.2% of an ionisation energy, or 1% of an affinity), and 9 differ by over 0.1 eV. In 8 of those Psi4's total energies are the higher, as they would be if it stopped in a higher state. The median difference is 0.3 meV. ", "doubts": ["Some of these results are doubtful; see the notes after them."], "ionisation": {"vertical_ionisation_energy": {"eV": {"ωB97M-V": 8.91, "PBE0-D3(BJ)": 8.83, "r²SCAN-D4": 8.73, "B2GP-PLYP-D3(BJ)": 8.98}, "agreement": "They agree on its sign, and span 0.25 eV (3% of ωB97M-V's).", "of_which_eV": {"spin–orbit": 0.0}}, "adiabatic_ionisation_energy": {"eV": {"ωB97M-V": 8.47, "PBE0-D3(BJ)": 8.41, "r²SCAN-D4": 8.37, "B2GP-PLYP-D3(BJ)": 8.59}, "agreement": "They agree on its sign, and span 0.22 eV (3% of ωB97M-V's).", "of_which_eV": {"zero-point": -0.02, "spin–orbit": 0.01}}, "the_ion's_relaxation_from_the_neutral's_structure_in_ωB97M-V_eV": -0.42, "the_orbital_that_is_emptied_in_ωB97M-V": {"percent_on": {"C 2p": 81, "O 2p": 13}, "rms_radius_Å": 2.0, "without_that_electron_it_is_a": "doublet"}}, "attachment": {"vertical_electron_affinity": {"eV": {"ωB97M-V": 0.11, "PBE0-D3(BJ)": 0.23, "r²SCAN-D4": 0.29, "B2GP-PLYP-D3(BJ)": -0.06}, "agreement": "They disagree on its sign, and span 0.35 eV (318% of ωB97M-V's).", "of_which_eV": {"spin–orbit": 0.05}}, "adiabatic_electron_affinity": {"eV": {"ωB97M-V": 0.93, "PBE0-D3(BJ)": 0.91, "r²SCAN-D4": 0.94, "B2GP-PLYP-D3(BJ)": 0.85}, "agreement": "They agree on its sign, and span 0.09 eV (10% of ωB97M-V's).", "of_which_eV": {"zero-point": 0.04, "spin–orbit": -0.03}}, "anion's_vertical_detachment_energy": {"eV": {"ωB97M-V": 2.31, "PBE0-D3(BJ)": 2.29, "r²SCAN-D4": 2.32, "B2GP-PLYP-D3(BJ)": 2.2}, "agreement": "They agree on its sign, and span 0.12 eV (5% of ωB97M-V's).", "of_which_eV": {"spin–orbit": 0.01}}, "the_ion's_relaxation_from_the_neutral's_structure_in_ωB97M-V_eV": -0.87, "the_extra_electron's_orbital_in_the_relaxed_anion_in_ωB97M-V": {"percent_on": {"Hf 5d": 60, "Hf 6s": 24, "Cl 3p": 7, "beyond the free atoms' filled and partly filled shells": 8}, "rms_radius_Å": 1.8, "without_that_electron_it_is_a": "singlet"}}, "breaking": {"a_threshold_is": "The least energy that an electron has to bring, for two parts at rest in their lowest forms. An ion can appear later than that, since no barrier or rate of breaking is calculated, and attachment happens only at the molecule's resonances, which aren't calculated either. A negative threshold means that the step gives out energy. To break a bond into neutrals or an ion pair, an electron usually has to excite the molecule first, which can take several eV more than the energy given. Only the breaks that are listed were calculated, and another, such as one within a ligand or the loss of H2 or HX, may need less.", "breaks": [{"parts": [{"species": "HfCl2(OPh)", "name": "dichloro(phenoxo)hafnium", "spins": {"HfCl2(OPh)": "doublet", "HfCl2(OPh)⁺": "singlet", "HfCl2(OPh)⁻": "singlet"}, "in_ωB97M-V_eV": {"adiabatic ionisation energy": 7.14, "adiabatic electron affinity": 1.2}}, {"species": "Cl", "name": "chlorine atom", "spins": {"Cl": "doublet", "Cl⁺": "triplet", "Cl⁻": "singlet"}, "in_ωB97M-V_eV": {"adiabatic ionisation energy": 12.99, "adiabatic electron affinity": 3.59}}], "thresholds": [{"bond dissociation energy at 0 K": "HfCl3(OPh) → HfCl2(OPh) + Cl", "eV": {"ωB97M-V": 5.29, "PBE0-D3(BJ)": 5.23, "r²SCAN-D4": 5.28, "B2GP-PLYP-D3(BJ)": 5.32}, "agreement": "They agree on its sign, and span 0.09 eV (2% of ωB97M-V's).", "of_which_eV": {"zero-point": -0.04, "spin–orbit": -0.02}}, {"dissociative ionisation": "e⁻ + HfCl3(OPh) → HfCl2(OPh)⁺ + Cl + 2 e⁻", "eV": {"ωB97M-V": 12.43, "PBE0-D3(BJ)": 12.33, "r²SCAN-D4": 12.39, "B2GP-PLYP-D3(BJ)": 12.4}, "agreement": "They agree on its sign, and span 0.10 eV (1% of ωB97M-V's).", "of_which_eV": {"zero-point": -0.03, "spin–orbit": -0.04}, "dissociation_energy_of_HfCl3(OPh)⁺_into_these_in_ωB97M-V_eV": 3.96}, {"dissociative ionisation": "e⁻ + HfCl3(OPh) → HfCl2(OPh) + Cl⁺ + 2 e⁻", "eV": {"ωB97M-V": 18.28, "PBE0-D3(BJ)": 18.21, "r²SCAN-D4": 18.31, "B2GP-PLYP-D3(BJ)": 18.21}, "agreement": "They agree on its sign, and span 0.10 eV (1% of ωB97M-V's).", "of_which_eV": {"zero-point": -0.04, "spin–orbit": 0.01}, "dissociation_energy_of_HfCl3(OPh)⁺_into_these_in_ωB97M-V_eV": 9.81}, {"dissociative attachment": "e⁻ + HfCl3(OPh) → HfCl2(OPh)⁻ + Cl", "eV": {"ωB97M-V": 4.09, "PBE0-D3(BJ)": 4.15, "r²SCAN-D4": 4.28, "B2GP-PLYP-D3(BJ)": 4.12}, "agreement": "They agree on its sign, and span 0.19 eV (5% of ωB97M-V's).", "of_which_eV": {"zero-point": -0.08, "spin–orbit": -0.02}, "dissociation_energy_of_HfCl3(OPh)⁻_into_these_in_ωB97M-V_eV": 5.02}, {"dissociative attachment": "e⁻ + HfCl3(OPh) → HfCl2(OPh) + Cl⁻", "eV": {"ωB97M-V": 1.71, "PBE0-D3(BJ)": 1.71, "r²SCAN-D4": 1.71, "B2GP-PLYP-D3(BJ)": 1.81}, "agreement": "They agree on its sign, and span 0.10 eV (6% of ωB97M-V's).", "of_which_eV": {"zero-point": -0.04, "spin–orbit": 0.02}, "dissociation_energy_of_HfCl3(OPh)⁻_into_these_in_ωB97M-V_eV": 2.64}, {"ion pair": "e⁻ + HfCl3(OPh) → HfCl2(OPh)⁺ + Cl⁻ + e⁻", "eV": {"ωB97M-V": 8.84, "PBE0-D3(BJ)": 8.81, "r²SCAN-D4": 8.82, "B2GP-PLYP-D3(BJ)": 8.89}, "agreement": "They agree on its sign, and span 0.08 eV (1% of ωB97M-V's).", "of_which_eV": {"zero-point": -0.03, "spin–orbit": 0.0}}]}, {"parts": [{"species": "HfCl3", "name": "hafnium trichloride", "spins": {"HfCl3": "doublet", "HfCl3⁺": "singlet", "HfCl3⁻": "singlet"}, "in_ωB97M-V_eV": {"adiabatic ionisation energy": 7.78, "adiabatic electron affinity": 1.34}}, {"species": "OPh", "name": "phenoxyl radical", "spins": {"OPh": "doublet", "OPh⁺": "singlet", "OPh⁻": "singlet"}, "in_ωB97M-V_eV": {"adiabatic ionisation energy": 8.56, "adiabatic electron affinity": 2.2}}], "thresholds": [{"bond dissociation energy at 0 K": "HfCl3(OPh) → HfCl3 + OPh", "eV": {"ωB97M-V": 4.59, "PBE0-D3(BJ)": 4.48, "r²SCAN-D4": 4.45, "B2GP-PLYP-D3(BJ)": 4.89}, "agreement": "They agree on its sign, and span 0.44 eV (10% of ωB97M-V's).", "of_which_eV": {"zero-point": -0.1, "spin–orbit": 0.05}}, {"dissociative ionisation": "e⁻ + HfCl3(OPh) → HfCl3⁺ + OPh + 2 e⁻", "eV": {"ωB97M-V": 12.37, "PBE0-D3(BJ)": 12.23, "r²SCAN-D4": 12.22, "B2GP-PLYP-D3(BJ)": 12.64}, "agreement": "They agree on its sign, and span 0.42 eV (3% of ωB97M-V's).", "of_which_eV": {"zero-point": -0.09, "spin–orbit": 0.04}, "dissociation_energy_of_HfCl3(OPh)⁺_into_these_in_ωB97M-V_eV": 3.9}, {"dissociative ionisation": "e⁻ + HfCl3(OPh) → HfCl3 + OPh⁺ + 2 e⁻", "eV": {"ωB97M-V": 13.15, "PBE0-D3(BJ)": 13.18, "r²SCAN-D4": 13.21, "B2GP-PLYP-D3(BJ)": 13.28}, "agreement": "They agree on its sign, and span 0.13 eV (1% of ωB97M-V's).", "of_which_eV": {"zero-point": -0.08, "spin–orbit": 0.05}, "dissociation_energy_of_HfCl3(OPh)⁺_into_these_in_ωB97M-V_eV": 4.68}, {"dissociative attachment": "e⁻ + HfCl3(OPh) → HfCl3⁻ + OPh", "eV": {"ωB97M-V": 3.25, "PBE0-D3(BJ)": 3.28, "r²SCAN-D4": 3.34, "B2GP-PLYP-D3(BJ)": 3.56}, "agreement": "They agree on its sign, and span 0.31 eV (10% of ωB97M-V's).", "of_which_eV": {"zero-point": -0.12, "spin–orbit": 0.04}, "dissociation_energy_of_HfCl3(OPh)⁻_into_these_in_ωB97M-V_eV": 4.18}, {"dissociative attachment": "e⁻ + HfCl3(OPh) → HfCl3 + OPh⁻", "eV": {"ωB97M-V": 2.39, "PBE0-D3(BJ)": 2.32, "r²SCAN-D4": 2.29, "B2GP-PLYP-D3(BJ)": 2.49}, "agreement": "They agree on its sign, and span 0.20 eV (8% of ωB97M-V's).", "of_which_eV": {"zero-point": -0.14, "spin–orbit": 0.05}, "dissociation_energy_of_HfCl3(OPh)⁻_into_these_in_ωB97M-V_eV": 3.33}, {"ion pair": "e⁻ + HfCl3(OPh) → HfCl3⁺ + OPh⁻ + e⁻", "eV": {"ωB97M-V": 10.17, "PBE0-D3(BJ)": 10.07, "r²SCAN-D4": 10.07, "B2GP-PLYP-D3(BJ)": 10.24}, "agreement": "They agree on its sign, and span 0.17 eV (2% of ωB97M-V's).", "of_which_eV": {"zero-point": -0.12, "spin–orbit": 0.04}}]}], "notes": ["In ωB97M-V the lowest dissociative ionisation here is e⁻ + HfCl3(OPh) → HfCl3⁺ + OPh + 2 e⁻, at 12.37 eV. Another is lower in B2GP-PLYP-D3(BJ).", "In ωB97M-V the lowest dissociative attachment here is e⁻ + HfCl3(OPh) → HfCl2(OPh) + Cl⁻, at 1.71 eV. It's the lowest in the other methods too."]}, "structures": [{"species": "HfCl3(OPh)", "spin": "singlet", "in_ωB97X-D3(BJ)": {"parts": [{"part": "Hf", "count": 1, "Hirshfeld_charge_e": 0.72}, {"part": "Cl", "count": 3, "distances_Å": {"Hf–Cl": 2.333}, "Hirshfeld_charge_e": -0.19}, {"part": "OPh", "count": 1, "distances_Å": {"Hf–O": 1.888}, "Hirshfeld_charge_e": -0.15}], "angles_degrees": {"Cl–Hf–Cl": [110], "Cl–Hf–O": [109]}, "zero_point_energy_eV": 2.697, "atoms_Å": "Hf 0.000 0.000 0.000; Cl 1.255 0.679 1.846; Cl -1.659 -1.501 0.662; Cl -0.958 1.851 -1.050; C 2.795 -2.506 -1.751; C 3.623 -3.110 -2.698; C 3.616 -2.675 -4.025; C 2.775 -1.627 -4.405; C 1.942 -1.014 -3.469; C 1.959 -1.461 -2.147; O 1.146 -0.865 -1.226; H 2.789 -2.835 -0.709; H 4.280 -3.929 -2.393; H 4.266 -3.152 -4.763; H 2.765 -1.280 -5.442; H 1.277 -0.192 -3.749"}}, {"species": "HfCl3(OPh)⁺", "spin": "doublet", "⟨S²⟩_in_ωB97M-V": 0.77, "starts_relaxed": {"by the learned potential": 24, "by DFT": 3}, "in_ωB97X-D3(BJ)": {"parts": [{"part": "Hf", "count": 1, "Hirshfeld_charge_e": 0.78, "Hirshfeld_spin": 0.02}, {"part": "Cl", "count": 3, "distances_Å": {"Hf–Cl": 2.294}, "Hirshfeld_charge_e": -0.11, "Hirshfeld_spin": 0.01}, {"part": "OPh", "count": 1, "distances_Å": {"Hf–O": 2.019}, "Hirshfeld_charge_e": 0.57, "Hirshfeld_spin": 0.98}], "angles_degrees": {"Cl–Hf–Cl": [112, 113], "Cl–Hf–O": [105, 107]}, "zero_point_energy_eV": 2.673, "atoms_Å": "Hf 0.000 0.000 0.000; Cl 1.180 1.097 1.632; Cl -1.626 -1.383 0.842; Cl -0.846 1.460 -1.564; C 2.806 -2.806 -1.774; C 3.561 -3.301 -2.806; C 3.560 -2.641 -4.064; C 2.788 -1.466 -4.282; C 2.025 -0.952 -3.268; C 2.018 -1.616 -1.987; O 1.308 -1.152 -1.019; H 2.773 -3.280 -0.790; H 4.164 -4.202 -2.669; H 4.166 -3.043 -4.881; H 2.810 -0.981 -5.261; H 1.415 -0.053 -3.394"}}, {"species": "HfCl3(OPh)⁻", "spin": "doublet", "⟨S²⟩_in_ωB97M-V": 0.75, "starts_relaxed": {"by the learned potential": 24, "by DFT": 3}, "in_ωB97X-D3(BJ)": {"parts": [{"part": "Hf", "count": 1, "Hirshfeld_charge_e": 0.43, "Hirshfeld_spin": 0.85}, {"part": "Cl", "count": 3, "distances_Å": {"Hf–Cl": 2.428}, "Hirshfeld_charge_e": -0.34, "Hirshfeld_spin": 0.03}, {"part": "OPh", "count": 1, "distances_Å": {"Hf–O": 1.983}, "Hirshfeld_charge_e": -0.4, "Hirshfeld_spin": 0.04}], "angles_degrees": {"Cl–Hf–Cl": [94, 96, 146], "Cl–Hf–O": [94, 96, 146]}, "zero_point_energy_eV": 2.658, "atoms_Å": "Hf 0.000 0.000 0.000; Cl 0.901 -0.041 2.254; Cl -1.168 -1.249 -1.733; Cl 2.150 -0.081 -1.130; C -2.991 2.869 1.187; C -4.091 3.699 0.968; C -4.853 3.583 -0.199; C -4.496 2.618 -1.148; C -3.398 1.783 -0.943; C -2.630 1.901 0.231; O -1.583 1.108 0.444; H -2.387 2.950 2.095; H -4.356 4.449 1.721; H -5.715 4.236 -0.367; H -5.083 2.513 -2.067; H -3.113 1.022 -1.674"}}], "notes_on_the_results": {"doubts": ["In the reference determinant of B2GP-PLYP-D3(BJ), OPh is a mixture of spins (⟨S²⟩ is 0.97, against 0.75 for a pure doublet), which makes B2GP-PLYP-D3(BJ) less sure."]}, "run_times": ["ωB97X-D3(BJ) relaxations of a neutral species, with its vibrations, and its single points in four functionals and with spin–orbit coupling, and its ions at that structure, its Hartree–Fock orbitals and its dipole in small fields, in PySCF, 2 runs (15 to 16 atoms): 1,146 to 1,264 s each on 16 vCPUs (AMD EPYC, Intel Xeon).", "search over the ions' shapes, conformers and spins, with the learned potential OrbMol-v2, 4 runs (4 to 16 atoms): 16 to 114 s each on 4 vCPUs (AMD EPYC).", "ωB97X-D3(BJ) relaxations of a cation, with its vibrations, and its single points in four functionals and with spin–orbit coupling, in PySCF, 2 runs (15 to 16 atoms): 910 to 1,245 s each on 16 vCPUs (AMD EPYC, Intel Xeon).", "ωB97X-D3(BJ) relaxations of an anion, with its vibrations, and its single points in four functionals and with spin–orbit coupling, in PySCF, 2 runs (15 to 16 atoms): 1,476 to 1,489 s each on 16 vCPUs (AMD EPYC).", "search over shapes, conformers and spins, with the learned potential OrbMol-v2 (15 atoms): 39 s on 4 vCPUs (AMD EPYC).", "ωB97X-D3(BJ) relaxations of a neutral species, with its vibrations, and its single points in four functionals and with spin–orbit coupling, and its ions at that structure, its Hartree–Fock orbitals and its dipole in small fields, in PySCF, 2 runs (1 to 4 atoms): 20 to 545 s each on 4 vCPUs (AMD EPYC).", "ωB97X-D3(BJ) relaxations of a cation, with its vibrations, and its single points in four functionals and with spin–orbit coupling, in PySCF, 2 runs (1 to 4 atoms): 14 to 374 s each on 4 vCPUs (AMD EPYC).", "ωB97X-D3(BJ) relaxations of an anion, with its vibrations, and its single points in four functionals and with spin–orbit coupling, in PySCF, 2 runs (1 to 4 atoms): 13 to 726 s each on 4 vCPUs (AMD EPYC).", "ωB97X-D3(BJ) relaxations of a neutral species, with its vibrations, and its single points in four functionals and with spin–orbit coupling, and its ions at that structure, its Hartree–Fock orbitals and its dipole in small fields, in PySCF (12 atoms): 668 s on 8 vCPUs (AMD EPYC).", "ωB97X-D3(BJ) relaxations of a cation, with its vibrations, and its single points in four functionals and with spin–orbit coupling, in PySCF (12 atoms): 761 s on 8 vCPUs (AMD EPYC).", "ωB97X-D3(BJ) relaxations of an anion, with its vibrations, and its single points in four functionals and with spin–orbit coupling, in PySCF (12 atoms): 886 s on 8 vCPUs (AMD EPYC)."]}